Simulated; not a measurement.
{"formula": "CaIn2TiO6", "space_group": "R3", "property": "electric field gradients and quadrupole couplings", "method": {"name": "r²SCAN", "program": "dft", "known_error": "In our tests on 74 crystals, 83 quadrupole couplings of various elements lay typically 10% from the measured ones, and within 25% four times in five, though small ones can be far off."}, "notes": ["The gradients are for atoms at rest. Vzz is the tensor's principal value of largest size. A coupling is the size of eQVzz/h, for the isotope's tabulated quadrupole moment Q (Stone, IAEA, INDC(NDS)-0833, 2021). A site's number counts its element's sites in the structure's order.", "Spin–orbit coupling is left out, which can move the gradients at and beside In. In our tests it moved some heavy elements' by next to nothing, and Bi's in Bi₂Se₃ by over half.", "The remaining notes are on the crystal's structure and ground state.", "In a wide-gap oxide of Ti, V, Nb, Ta, Mo or W, the gap in r²SCAN is typically 0 to 15% below the measured edge of absorption, by our tests."], "caution": "Some of these results are doubtful; see the notes after them.", "values": {"sites": {"Ca": {"Vzz_1e21_V_per_m2": 2.54, "asymmetry": 0.0, "isotope": "43Ca", "quadrupole_coupling_size_MHz": 2.51, "highest_NQR_line_MHz": 0.537}, "In1": {"Vzz_1e21_V_per_m2": 8.67, "asymmetry": 0.0, "Vzz_axis": "along c", "isotope": "115In", "quadrupole_coupling_size_MHz": 162, "highest_NQR_line_MHz": 27.0}, "In2": {"Vzz_1e21_V_per_m2": 0.32, "asymmetry": 0.0, "Vzz_axis": "along c", "isotope": "115In", "quadrupole_coupling_size_MHz": 6.05, "highest_NQR_line_MHz": 1.01}, "Ti": {"Vzz_1e21_V_per_m2": 1.57, "asymmetry": 0.0, "isotope": "49Ti", "quadrupole_coupling_size_MHz": 9.4, "highest_NQR_line_MHz": 2.01}, "O1": {"Vzz_1e21_V_per_m2": 4.46, "asymmetry": 0.62, "isotope": "17O", "quadrupole_coupling_size_MHz": 2.76, "highest_NQR_line_MHz": 0.777}, "O2": {"Vzz_1e21_V_per_m2": 4.47, "asymmetry": 0.96, "isotope": "17O", "quadrupole_coupling_size_MHz": 2.77, "highest_NQR_line_MHz": 0.738}}}, "structure": {"cell": {"a": 5.449, "c": 14.524}, "sites": [["Ca", "3a", 0, 0, 0], ["In", "3a", 0, 0, 0.2178], ["In", "3a", 0, 0, 0.7209], ["Ti", "3a", 0, 0, 0.5118], ["O", "9b", 0.0282, 0.338, 0.1181], ["O", "9b", 0.0676, 0.6858, 0.2745]], "relaxed_in": "r²SCAN", "starting_structure": "a calculated one from the Alexandria database"}, "ground_state": {"method": "r²SCAN", "program": "dft", "energy_above_hull_meV_per_atom": 95, "magnetic_order": "none"}, "notes_on_the_results": {"notes": ["By Löwdin's projections, In1's p orbital along the axis of Vzz holds 0.38 electrons, and the two across it 0.41 each on average; In2's p orbital along the axis of Vzz holds 0.39 electrons, and the two across it 0.40 each on average. These counts move charge from anions to cations, so they compare only between sites with like neighbours, and to about 0.03 electron. In our tests an imbalance of under 0.2 electron followed the gradient poorly.", "Where the asymmetry is near 1, Vzz's sign and axis say little."]}, "run_times": {"this_property": ["r²SCAN single point with electric field gradients (10 atoms, 7×7×7 k-mesh): 14 s on 4 vCPUs (AMD EPYC).", "r²SCAN single point (10 atoms, 7×7×7 k-mesh): 19 s on 4 vCPUs (AMD EPYC).", "Together these used 2.2 vCPU-minutes."]}}